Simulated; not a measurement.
{"formula": "Ba2CaTaO6", "space_group": "C2/m", "property": "relaxed structure and formation energy", "method": {"name": "r²SCAN", "program": "dft", "known_error": "On oxides and halides in our tests, it missed measured formation enthalpies by 0.07 eV per atom and volumes by 1% on average. Its competing phases and elements may have used one too. Put on one zero, their energies agreed within 0.13 meV per atom in nine of ten, but about one magnetic run in fifty ended in another state."}, "notes": ["A learned potential took the relaxation's first steps, and DFT finished it. No distortion of lower symmetry was looked for, except any that an order of spins or orbitals brings, so the crystal may be unstable against one.", "The values with spin–orbit coupling rest on a further run, with no atom moved and the spins started along c. All the others leave it out.", "The hull is built from a list of measured and predicted phases of these elements, in the same method. Most of those were relaxed by a learned potential and then loosely by DFT, which in a few left the potential's cell as it was.", "In our tests the cohesive energies of 22 transition metals missed by 0.4 eV per atom on average, and a compound carries its elements' errors in proportion.", "The states at the Fermi level are averaged over about 0.1 eV.", "A label such as O1 counts that element's sites, in the structure's order.", "The formation energy is relative to bcc Ba, fcc Ca, bcc Ta and O₂ molecules.", "Our list of phases has no other structure of this formula, so none was compared.", "r²SCAN can give a metal moments that are too large, or that the real one lacks, and can choose the wrong order."], "caution": "Some of these results are doubtful; see the notes after them.", "structure": {"cell": {"a": 10.407, "b": 5.999, "c": 6.043, "beta": 125.37}, "sites": [["Ba", "4i", 0.2496, 0, 0.7477], ["Ca", "2a", 0, 0, 0], ["Ta", "2d", 0, 0.5, 0.5], ["O", "4i", 0.2684, 0, 0.2213], ["O", "8j", 0.0246, 0.2668, 0.2938]], "relaxed_in": "r²SCAN", "before_relaxation": {"source": "a calculated one from the Open Quantum Materials Database", "space_group": "C2/m", "cell": {"a": 10.409, "b": 6.003, "c": 6.047, "beta": 125.33}, "sites": [["Ba", "4i", 0.2493, 0, 0.7468], ["Ca", "2a", 0, 0, 0], ["Ta", "2d", 0, 0.5, 0.5], ["O", "4i", 0.2676, 0, 0.2185], ["O", "8j", 0.0258, 0.2657, 0.294]]}}, "values": {"formation_energy_eV_per_atom": -3.063, "energy_above_hull_meV_per_atom": 81, "cohesive_energy_eV_per_atom": 6.18, "band_gap_eV": 0.0, "states_at_fermi_level_per_eV_per_atom": 0.57, "unenhanced_sommerfeld_coefficient_mJ_per_K2_per_mol_of_atoms": 1.34, "density_g_per_cm3": 6.39, "volume_Å3_per_atom": 15.38, "magnetic_order": "ferromagnetic", "kind_of_order_is_decided_in_this_method": false, "net_moment_μB_per_formula_unit": 1.0, "formation_energy_with_spin_orbit_eV_per_atom": -3.062, "band_gap_with_spin_orbit_eV": 0.0, "states_at_fermi_level_with_spin_orbit_per_eV_per_atom": 0.57, "dimensions_of_bonding": 3, "is_polar": false, "nearest_neighbours_Å": {"Ta–O": 1.99, "Ca–O": 2.29, "Ba–O": 2.75}, "neighbours": {"Ba": "12 O at 2.75 to 3.30 Å [BaO₁₂ cuboctahedron]", "Ca": "6 O (4 at 2.29 and 2 at 2.30 Å) [CaO₆ octahedron]", "Ta": "6 O at 1.99 Å [TaO₆ octahedron]", "O1": "1 Ta at 1.99 Å, 1 Ca at 2.30 Å and 4 Ba (1 at 2.75, 2 at 3.02 and 1 at 3.30 Å)", "O2": "1 Ta at 1.99 Å, 1 Ca at 2.29 Å and 4 Ba at 2.85 to 3.18 Å"}, "shortest_distances_of_other_pairs_Å": {"Ba–Ta": 3.67, "Ba–Ca": 3.68}, "lowest_mixture_of_other_formulas": [{"formula": "Ba3CaTa2O9", "space_group": "P-3m1", "share_of_atoms": 0.75, "formation_energy_eV_per_atom": -3.345, "structure_is_from": "the Materials Project"}, {"formula": "BaO2", "space_group": "I4/mmm", "share_of_atoms": 0.15, "formation_energy_eV_per_atom": -2.087, "structure_is_from": "the Materials Project"}, {"formula": "CaO", "space_group": "Fm-3m", "share_of_atoms": 0.1, "formation_energy_eV_per_atom": -3.219, "structure_is_from": "the Materials Project"}], "energy_above_that_mixture_meV_per_atom": 81}, "notes_on_the_results": {"notes": ["A rougher run with slight opposed spins ended close enough in energy to parallel spins that those may not be the lowest, so the kind of order isn't decided.", "Through its 12 O, Ba shares faces with 6 Ba, 4 Ca and 4 Ta, and corners with 12 Ba. Through its 6 O, Ca shares faces with 8 Ba, and corners with 6 Ta. Through its 6 O, Ta shares faces with 8 Ba, and corners with 6 Ca.", "The crystal's carriers and moments are those of holes in its anions' p bands. A functional without exact exchange spreads such holes too far, and so can a hybrid on the same symmetric structure. A real crystal would probably trap them, on single anions or in bonds between two, and not be a magnetic metal."]}, "run_times": {"relaxation_and_ground_state": ["The learned potential PET-MAD, first guess at the structure, which DFT may not use (10 atoms): 16 s on 4 vCPUs (AMD EPYC).", "r²SCAN single point, 8 runs (10 atoms): from 7 s (5×5×5 k-mesh, light settings) to 32 s (5×5×5 k-mesh, spin-polarised, light settings) on 4 vCPUs (AMD EPYC), summing to 2.4 min.", "r²SCAN single point, 14 runs: from 10 s (10 atoms, 576 k-points) to 22 s (10 atoms, 576 k-points, spin-polarised) on 16 vCPUs (AMD EPYC), summing to 3.4 min.", "r²SCAN relaxation (10 atoms, 6×6×6 k-mesh, spin-polarised, 5 steps): 16 s on 16 vCPUs (AMD EPYC).", "r²SCAN single point with band energies, 2 runs (10 atoms, 576 k-points, spin-polarised): 21 s (bands at 33 k-points) and 32 s (bands at 400 k-points) on 16 vCPUs (AMD EPYC).", "r²SCAN single point with density of states (10 atoms, 5×5×5 k-mesh, 10×10×10 k-mesh for the density of states, spin-polarised): 13 s on 16 vCPUs (AMD EPYC).", "r²SCAN+SOC single point with density of states (10 atoms, 5×5×5 k-mesh, 10×10×10 k-mesh for the density of states): 1.8 min on 16 vCPUs (AMD EPYC).", "Together these used 1.9 vCPU-hours."]}}